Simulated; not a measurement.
{"formula": "Hf3Ti2Ga3", "space_group": "P6_3/mcm", "property": "Bader charges", "method": {"name": "r²SCAN, with Bader's analysis of the density", "program": "our DFT code", "known_error": "In our tests on over 100 crystals, our DFT code's and VASP's mean charges of an element differed by 0.01 e in the median, and by about 0.3 e at most, in perchlorates, where our DFT code's match a calculation with all the electrons."}, "notes": ["A Bader charge is not an oxidation state: in a salt it's usually smaller, and in an alloy it also counts how the atoms share the space.", "Our own script averages the atoms' charges, and gives any maximum of the density on a bond between two like atoms of a non-metal or metalloid to those atoms.", "Electrons between the atoms, as in an electride, count as an atom's unless the density has a maximum there.", "The values leave out spin–orbit coupling.", "The remaining notes are on the crystal's structure and ground state.", "r²SCAN can give a metal moments that are too large, or that the real one lacks, and can choose the wrong order."], "caution": "The crystal's structure or ground state is in some doubt; see the notes after the results.", "structure": {"cell": {"a": 7.838, "c": 5.448}, "sites": [["Hf", "6g", 0.2425, 0, 0.25], ["Ti", "4d", "1/3", "2/3", 0], ["Ga", "6g", 0.6005, 0, 0.25]], "relaxed_in": "r²SCAN", "starting_structure": "a calculated one from the Materials Project"}, "values": {"mean_charges_e": {"Hf": 1.08, "Ti": 1.09, "Ga": -1.8}, "mean_basin_volumes_Å3": {"Hf": 17.6, "Ti": 11.9, "Ga": 22.8}}, "ground_state": {"method": "r²SCAN", "program": "our DFT code", "energy_above_hull_meV_per_atom": 0, "magnetic_order": "ferromagnetic", "kind_of_order_is_decided_in_this_method": false}, "notes_on_the_results": {"notes": ["The remaining notes are on the crystal's structure and ground state.", "The magnetic order is undecided, since the lowest states are too close to rank with confidence."]}, "run_times": {"this_property": ["Our DFT code, r²SCAN single point with Bader charges (16 atoms, 480 k-points, spin-polarised): 51 s on 16 vCPUs (AMD EPYC)."]}}